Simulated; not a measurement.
{"formula": "Sr2AgAu3", "space_group": "Cm", "property": "optical response and colour of a metal", "method": {"name": "r²SCAN", "program": "dft", "known_error": "In our tests on 21 metals, its reflectance near 633 nm missed the measured one by 4 percentage points in the median, but by 19 to 28 in copper, TiN and AuAl₂, and in an earlier test by 38 in VN."}, "notes": ["The spectrum is that of independent particles, without local fields or spin–orbit coupling. The free electrons' damping isn't calculated, but taken as 0.1 eV. The transitions between bands are smeared by 0.1 eV, and their lifetimes, which would smooth peaks and dips, are left out.", "A reflectance is a flat surface's at normal incidence, and the colour is that of its mirror reflection in daylight. They and ε are means over polarisations. The film is free-standing and has that mean ε, and the sunlight is AM1.5G. The sphere is far smaller than the wavelength, and a value for a range is a mean over photon energy. The dip is the lowest clear local minimum from 390 to 750 nm, and its place is only rough.", "r²SCAN puts the filled d bands of Au too high, so any transitions from them begin too low, in a true metal by some tenths of an eV.", "The lowest plasmon is taken as the first energy at which ε₁ rises through zero with an ε₂ under 2, or under 5 if that zero is sharp. The strongest peak of energy loss can lie far higher."], "caution": "The crystal's structure or ground state is in some doubt; see the notes after the results.", "values": {"unscreened_plasma_energy_of_free_electrons_eV": 4.4, "least_unscreened_plasma_energy_over_polarisations_eV": 3.82, "polarisation_of_plasmon_and_onset": "in the direction in which the crystal conducts best", "lowest_plasmon_eV": 7.29, "interband_onset_eV": null, "reflectance_percent": {"450 nm": 54, "550 nm": 55, "633 nm": 46, "650 nm": 44}, "permittivity_at_633_nm": {"ε1": 1.8, "ε2": 15}, "dip_in_reflectance": {"wavelength_nm": 710, "reflectance_percent": 42}, "interband_ε2": {"0.5 eV": 57, "0.75 eV": 28, "1 eV": 15, "1.25 eV": 10, "1.5 eV": 12, "2 eV": 15, "3 eV": 6.5, "5 eV": 5.0}, "colour_CIELAB": {"L*": 78, "a*": -6, "b*": 0, "C*": 6}, "sunlight_absorbed_by_an_opaque_piece_percent": 43, "daylight_through_a_10_nm_film_percent": 31, "width_of_hyperbolic_range_eV": 0.0, "absorption_of_a_small_sphere_in_water_um2_per_um3": {"400 to 700 nm": 26, "700 to 1350 nm": 11}, "mean_interband_ε2_from_800_to_2500_nm": 21}, "structure": {"cell": {"a": 11.151, "b": 4.762, "c": 7.575, "beta": 132.24}, "sites": [["Sr", "2a", 0, 0, 0], ["Sr", "2a", 0.0789, 0, 0.5811], ["Ag", "2a", 0.374, 0, 0.1838], ["Au", "2a", 0.3752, 0, 0.5826], ["Au", "2a", 0.6966, 0, 0.4047], ["Au", "2a", 0.7052, 0, 0.9969]], "relaxed_in": "r²SCAN", "starting_structure": "a guess, made by putting other elements into another crystal's structure, and relaxing or resizing it with learned potentials"}, "ground_state": {"method": "r²SCAN", "program": "dft", "energy_above_hull_meV_per_atom": 0, "magnetic_order": "none"}, "notes_on_the_results": {"notes": ["The free electrons' plasma energy is 4.40 eV (5.0 along b, 4.3 at 53° from a and 3.8 at 10° from c). The plasmon is given for light polarised in the direction in which the crystal conducts best. That polarisation's ε₁ first rises through zero at 1.77 eV, but with an ε₂ of 12 that is too damped to count as a plasmon. The lowest zero that is sharp, or has little loss, is the plasmon at 7.29 eV.", "Up to 8 eV, the mean ε₂ of the transitions between bands has a local peak of 16 at 2.1 eV. For light polarised in the direction in which the crystal conducts best, the ε₂ of the transitions between bands is already over 1 at 0.3 eV, the lowest energy that is looked at, so no onset is given. A clear window, in which it stays under 1 just above the plasmon, is looked for only where the plasmon lies under 5 eV.", "At 633 nm, by axis, ε is −2.5 + 19i perpendicular to the bc plane, 1.9 + 16i along b and 6.1 + 8.5i along c. Depending on the polarisation, the reflectance runs from 33 to 56%, a contrast of 22 points by the unrounded values.", "Between 0.5 and 5 eV, a small sphere of it in water absorbs with its most prominent peak at 1.51 eV, where its cross-section for each volume is 15 μm² per μm³ and ε is −0.95 + 5.5i for the polarisation that absorbs most. By 5 eV that cross-section has risen further, to 85. The sphere's plasmon needs ε₁ near −3.5 and a small ε₂.", "From 3.48 eV to 5.47 eV, ε₁ is negative for one polarisation and positive for another, and that is the widest of several such stretches. But to count as hyperbolic it has to be larger in size than ε₂ in both, and no such range is 0.05 eV wide. Within that stretch it comes nearest at 4.84 eV, where ε is −1.6 + 6.2i along b and 0.83 + 4.9i at 7° from c.", "The remaining notes are on the crystal's structure and ground state.", "Learned potentials relaxed some other structures of this formula and put them higher, and DFT didn't calculate them, so one may still be lower."]}, "run_times": {"this_property": ["r²SCAN single point with independent-particle optics (6 atoms, 450 k-points, 101 bands, k·p interpolation between the k-points): 2.6 min on 4 vCPUs (AMD EPYC)."]}}